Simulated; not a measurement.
{"material": "amorphous SiO₂/largely crystalline HfO₂ with an oxide layer of 50% Cs and 50% Te", "family": "dipole layers between amorphous silica and largely crystalline hafnia", "design": {"dopant": "Te", "codopant": "Cs", "share": 50}, "added_cations_1e14_per_cm2": {"Cs": 3.63, "Te": 3.63}, "method": "Learned potentials made this structure. NEP89 quenched the two films, and PET-MAD relaxed them, and then, with every mass set to 25 u, melted the middle of the stack at 5000 K, held it at 3200 K for 4.5 ps, cooled it to 1400 K in 9 ps and then to 100 K, and relaxed it. r²SCAN at 500 eV (PAW, Γ point, dipole correction) then relaxed it for up to 12 steps, towards 0.12 eV/Å. Atoms tagged 0 stayed where the potentials put them, and those tagged 2 moved as one body. The undoped stacks' and crystalline oxides' values were calculated beforehand in the DFT code, with the same PAW files. A threshold shift is the vacuum step of a blank, which is the same stack with a layer of HfO₂, less this stack's.", "check_against_measurements": "This method missed its check: for six elements, differences between mean shifts were 0.32 V off, where 0.25 was allowed and predicting no change gives 0.44. That supports a large change's direction, and not its size. The other quantities are unchecked. No measured shift was compared for Cs. No measured shift was compared for Te.", "limits": "There is no silicon channel, gate metal or fixed charge, and the layer was put at the interface by hand. The potentials have no explicit long-range electrostatics. PET-MAD's energies favour large dipoles more than r²SCAN's do, so it probably exaggerates differences between layers. The slab's free faces can set its gap. The melt's height is fixed by an assumed volume for each oxide, which the added thickness mostly repeats.", "note": "This is one small glass. Its step scatters from glass to glass by 0.6 to 1.2 V, depending on the layer, so only the mean of many is a prediction. A state's shares are as the DFT code divides it among the atoms, and another division would give other shares.", "zero_of_the_shifts": "The blank only adds HfO₂ to HfO₂, which should shift nothing, yet its vacuum step lies 0.26 ± 0.05 V from that of the stack with no layer, for an unknown cause. So the zero of these shifts is unsure by about that much, and those from the blank were mostly more negative than the measured ones.", "threshold_shift_of_all_cells_V": {"mean": -1.445, "standard_error": 0.093, "cells": 127, "mean_from_the_stack_with_no_layer": -1.183}, "r2SCAN": {"vacuum_step_hafnia_less_silica_eV": 0.411, "slab_gap_eV": 3.222, "highest_filled_state_shares": {"O": 0.77, "Si": 0.0, "Hf": 0.03, "Te": 0.19, "Cs": 0.01}, "lowest_empty_state_shares": {"O": 0.47, "Si": 0.03, "Hf": 0.07, "Te": 0.41, "Cs": 0.02}, "threshold_shift_V": -2.088, "largest_force_left_eV_per_angstrom": 0.173, "dopants": {"Cs": {"effective_coordination_number": 6.13, "oxygen_bond_angstrom": 3.169, "share_of_its_oxygens_on_Si": 0.35, "share_of_its_oxygens_on_Hf": 0.62}, "Te": {"effective_coordination_number": 3.15, "oxygen_bond_angstrom": 1.914, "share_of_its_oxygens_on_Si": 0.08, "share_of_its_oxygens_on_Hf": 0.77}}, "Si_O_Si_bridges": 47, "oxygens_on_one_Si": 2, "O_O_bonds": 0}, "structure_from_the_learned_potentials": {"cell_angstrom": [10.5, 10.5, 30.0], "elements": "O O O O Si O O Si Si Si O O Si O O O O Si Si O O O O O Si Si O Si O O O O O Si Si Si O Si Si Si Si O O O O O O Si O O O O O O O O O O Si Si Si O O Si O O Si O O O Si O O O Hf O O Hf O O O Hf O O Hf O Hf Hf O O O O Hf Hf Hf O O O Hf Hf O O O O O O O Hf Hf Hf Hf O O Hf Hf O O O O Hf O O Hf Hf O Hf O Hf O O O Hf O O O O O O Hf O O O O O Te O Te O O Cs Te Cs O O O Te Cs O O O O Cs", "tags": "010010111110011101101110100110101000000001110010011010100001000001101110212112121222212221121112211222222211111112221111121121121212121222221211111111111111111111", "positions_angstrom": [[6.782, 2.084, 7.31], [9.137, 8.372, 10.65], [2.41, 1.189, 8.107], [6.141, 0.869, 5.07], [1.507, 6.112, 13.06], [6.708, 7.78, 6.338], [4.804, 7.57, 11.881], [0.272, 0.749, 11.149], [10.372, 5.535, 9.59], [6.213, 8.323, 11.653], [2.52, 3.217, 11.843], [4.824, 8.987, 5.191], [7.979, 6.825, 6.756], [4.92, 2.007, 11.742], [4.52, 6.086, 9.841], [0.608, 6.923, 10.156], [10.348, 5.186, 7.992], [2.609, 0.311, 9.439], [8.269, 7.386, 9.687], [9.706, 1.882, 7.712], [1.675, 1.094, 10.466], [7.169, 7.923, 12.903], [8.782, 5.846, 10.007], [5.014, 4.557, 7.507], [5.308, 0.679, 10.868], [10.426, 5.354, 6.376], [1.465, 5.712, 5.924], [0.938, 3.536, 11.799], [2.126, 9.302, 9.145], [2.702, 5.34, 8.202], [0.386, 4.198, 10.388], [10.083, 3.88, 5.82], [0.12, 2.106, 12.094], [9.359, 0.531, 8.546], [7.016, 2.098, 5.697], [4.957, 0.007, 5.798], [5.346, 5.989, 5.248], [6.513, 0.741, 8.167], [1.21, 9.049, 7.83], [5.143, 7.518, 5.858], [9.977, 2.309, 6.166], [6.781, 7.761, 10.215], [0.47, 9.691, 11.659], [0.636, 4.701, 12.89], [9.336, 6.486, 5.881], [7.905, 10.429, 8.185], [4.03, 0.105, 10.115], [2.366, 6.455, 7.075], [0.948, 1.643, 5.831], [5.998, 9.951, 11.666], [6.279, 1.208, 9.694], [7.331, 5.355, 6.946], [0.452, 7.353, 12.687], [8.602, 1.874, 5.357], [4.046, 3.531, 9.724], [1.222, 7.476, 7.62], [6.362, 3.542, 5.297], [3.753, 7.246, 6.721], [2.174, 0.802, 6.511], [4.182, 6.152, 11.445], [5.979, 4.816, 6.226], [10.334, 9.829, 8.105], [5.356, 10.391, 7.396], [4.13, 4.898, 8.823], [1.809, 9.721, 6.483], [2.628, 6.154, 11.856], [4.039, 3.34, 11.35], [3.577, 0.885, 5.69], [9.507, 0.844, 10.131], [4.761, 4.68, 11.96], [0.111, 8.086, 11.273], [8.545, 7.534, 8.076], [7.573, 5.608, 23.104], [2.738, 10.418, 17.402], [2.322, 6.727, 23.4], [9.358, 1.664, 21.261], [4.507, 7.656, 19.063], [9.324, 1.475, 23.401], [9.304, 9.532, 20.964], [7.571, 8.134, 22.911], [0.539, 1.778, 19.21], [4.072, 4.143, 24.5], [4.063, 2.887, 22.917], [5.822, 8.1, 24.863], [2.321, 1.478, 23.402], [4.221, 10.12, 19.409], [5.824, 6.726, 23.395], [4.071, 9.392, 24.498], [2.324, 5.293, 24.93], [7.797, 5.377, 14.094], [6.043, 9.648, 16.783], [0.569, 8.133, 22.914], [4.215, 9.132, 17.607], [2.324, 0.496, 19.358], [3.968, 3.004, 20.717], [5.825, 5.292, 24.924], [0.57, 2.884, 22.919], [8.917, 0.096, 17.079], [9.406, 0.499, 19.46], [5.823, 1.476, 23.4], [9.323, 2.848, 24.872], [2.319, 8.1, 24.87], [5.822, 0.04, 24.927], [2.323, 0.042, 24.928], [4.071, 0.361, 23.108], [7.571, 2.884, 22.916], [2.198, 4.288, 20.888], [9.174, 5.714, 19.819], [7.66, 2.956, 20.728], [0.528, 3.033, 20.775], [4.312, 8.68, 20.854], [2.345, 9.501, 20.924], [5.098, 6.385, 14.321], [0.572, 9.389, 24.499], [7.573, 9.388, 24.497], [9.323, 0.038, 24.928], [2.198, 6.92, 21.145], [2.402, 4.727, 17.004], [5.883, 6.992, 21.18], [7.518, 8.433, 20.838], [9.256, 6.99, 21.313], [7.573, 0.359, 23.11], [3.76, 5.891, 15.873], [5.818, 6.006, 19.141], [9.321, 8.097, 24.866], [0.588, 8.491, 20.747], [4.605, 4.689, 19.907], [7.574, 4.142, 24.497], [5.812, 2.206, 21.158], [9.321, 5.291, 24.926], [1.3, 2.573, 15.297], [0.573, 4.14, 24.503], [3.458, 2.186, 19.028], [5.821, 2.851, 24.868], [5.986, 9.589, 21.272], [0.573, 0.357, 23.109], [0.574, 5.606, 23.11], [2.321, 2.851, 24.873], [9.324, 6.725, 23.397], [4.064, 8.136, 22.914], [9.319, 4.212, 21.152], [4.071, 5.61, 23.109], [7.602, 9.717, 19.104], [3.996, 3.849, 15.16], [2.782, 2.93, 16.321], [3.373, 7.748, 16.491], [2.007, 5.731, 19.56], [2.251, 1.737, 21.274], [0.554, 9.763, 19.128], [6.124, 2.342, 17.19], [6.871, 6.869, 14.565], [7.752, 3.587, 11.829], [2.114, 6.235, 14.503], [0.373, 4.574, 19.219], [7.707, 7.108, 19.137], [7.808, 9.121, 17.334], [10.044, 4.651, 16.029], [5.37, 5.772, 17.194], [8.079, 1.973, 19.103], [7.397, 4.613, 19.507], [0.395, 7.007, 19.293], [0.942, 9.677, 15.368]]}, "structure_after_r2SCAN": {"cell_angstrom": [10.5, 10.5, 30.0], "elements": "O O O O Si O O Si Si Si O O Si O O O O Si Si O O O O O Si Si O Si O O O O O Si Si Si O Si Si Si Si O O O O O O Si O O O O O O O O O O Si Si Si O O Si O O Si O O O Si O O O Hf O O Hf O O O Hf O O Hf O Hf Hf O O O O Hf Hf Hf O O O Hf Hf O O O O O O O Hf Hf Hf Hf O O Hf Hf O O O O Hf O O Hf Hf O Hf O Hf O O O Hf O O O O O O Hf O O O O O Te O Te O O Cs Te Cs O O O Te Cs O O O O Cs", "tags": "010010111110011101101110100110101000000001110010011010100001000001101110212112121222212221121112211222222211111112221111121121121212121222221211111111111111111111", "positions_angstrom": [[6.782, 2.084, 7.31], [9.131, 8.436, 10.582], [2.41, 1.189, 8.107], [6.141, 0.869, 5.07], [1.449, 6.188, 12.986], [6.708, 7.78, 6.338], [4.747, 7.655, 11.792], [0.266, 0.798, 11.14], [10.365, 5.556, 9.592], [6.228, 8.312, 11.72], [2.527, 3.247, 11.837], [4.824, 8.987, 5.191], [7.979, 6.825, 6.756], [4.936, 2.039, 11.747], [4.513, 6.104, 9.811], [0.591, 6.964, 10.11], [10.348, 5.186, 7.992], [2.617, 0.322, 9.453], [8.249, 7.404, 9.691], [9.706, 1.882, 7.712], [1.665, 1.126, 10.444], [7.125, 7.805, 12.946], [8.782, 5.87, 10.017], [5.014, 4.557, 7.507], [5.323, 0.686, 10.899], [10.426, 5.354, 6.376], [1.465, 5.712, 5.924], [0.946, 3.574, 11.799], [2.136, 9.313, 9.135], [2.702, 5.34, 8.202], [0.41, 4.223, 10.368], [10.083, 3.88, 5.82], [0.116, 2.151, 12.081], [9.359, 0.531, 8.546], [7.016, 2.098, 5.697], [4.957, 0.007, 5.798], [5.346, 5.989, 5.248], [6.513, 0.741, 8.167], [1.21, 9.049, 7.83], [5.143, 7.518, 5.858], [9.977, 2.309, 6.166], [6.779, 7.769, 10.24], [0.465, 9.732, 11.621], [0.617, 4.766, 12.847], [9.336, 6.486, 5.881], [7.905, 10.429, 8.185], [4.019, 0.128, 10.161], [2.366, 6.455, 7.075], [0.948, 1.643, 5.831], [6.024, 9.966, 11.697], [6.256, 1.198, 9.684], [7.331, 5.355, 6.946], [0.366, 7.388, 12.617], [8.602, 1.874, 5.357], [4.046, 3.536, 9.719], [1.222, 7.476, 7.62], [6.362, 3.542, 5.297], [3.753, 7.246, 6.721], [2.174, 0.802, 6.511], [4.162, 6.211, 11.422], [5.979, 4.816, 6.226], [10.334, 9.829, 8.105], [5.356, 10.391, 7.396], [4.13, 4.898, 8.823], [1.809, 9.721, 6.483], [2.597, 6.195, 11.808], [4.052, 3.374, 11.354], [3.577, 0.885, 5.69], [9.505, 0.87, 10.118], [4.752, 4.737, 11.929], [0.087, 8.142, 11.218], [8.545, 7.534, 8.076], [7.569, 6.08, 22.814], [2.687, 10.78, 17.109], [2.317, 7.199, 23.111], [9.363, 2.154, 20.97], [4.496, 8.073, 18.77], [9.319, 1.948, 23.112], [9.284, 10.023, 20.7], [7.567, 8.606, 22.622], [0.538, 2.258, 18.908], [4.067, 4.615, 24.211], [4.059, 3.359, 22.628], [5.817, 8.572, 24.574], [2.317, 1.95, 23.112], [4.198, 10.528, 19.096], [5.819, 7.198, 23.106], [4.066, 9.864, 24.208], [2.32, 5.765, 24.64], [7.606, 5.44, 14.682], [6.017, 10.102, 16.513], [0.564, 8.606, 22.624], [4.187, 9.533, 17.315], [2.318, 0.932, 19.062], [3.972, 3.467, 20.417], [5.82, 5.764, 24.634], [0.565, 3.356, 22.629], [8.872, 0.642, 16.769], [9.399, 0.986, 19.206], [5.818, 1.948, 23.11], [9.318, 3.32, 24.582], [2.315, 8.572, 24.58], [5.817, 0.512, 24.637], [2.318, 0.514, 24.638], [4.067, 0.833, 22.818], [7.567, 3.356, 22.626], [2.219, 4.776, 20.576], [9.183, 6.202, 19.541], [7.671, 3.453, 20.455], [0.543, 3.512, 20.495], [4.281, 9.11, 20.562], [2.322, 9.975, 20.639], [4.974, 6.561, 14.175], [0.567, 9.861, 24.209], [7.568, 9.86, 24.207], [9.318, 0.511, 24.639], [2.227, 7.399, 20.829], [2.432, 4.892, 16.821], [5.884, 7.43, 20.865], [7.512, 8.924, 20.559], [9.254, 7.481, 21.022], [7.568, 0.831, 22.82], [3.627, 6.184, 15.692], [5.847, 6.484, 18.876], [9.317, 8.569, 24.577], [0.566, 8.966, 20.476], [4.622, 5.115, 19.501], [7.569, 4.614, 24.207], [5.82, 2.699, 20.847], [9.317, 5.763, 24.636], [1.353, 2.848, 14.935], [0.568, 4.612, 24.213], [3.483, 2.6, 18.747], [5.816, 3.323, 24.578], [5.95, 10.028, 20.975], [0.568, 0.829, 22.819], [0.57, 6.078, 22.82], [2.316, 3.323, 24.584], [9.32, 7.197, 23.107], [4.059, 8.608, 22.624], [9.327, 4.707, 20.872], [4.067, 6.082, 22.819], [7.597, 10.227, 18.814], [3.991, 4.157, 14.895], [2.808, 3.162, 15.991], [3.333, 8.066, 16.291], [2.005, 6.21, 19.257], [2.245, 2.222, 20.974], [0.514, 10.227, 18.846], [6.063, 2.81, 16.994], [6.649, 6.976, 14.878], [7.749, 3.975, 12.278], [2.034, 6.464, 14.414], [0.371, 5.052, 18.95], [7.714, 7.613, 18.845], [7.799, 9.653, 17.044], [9.662, 3.892, 16.353], [5.553, 6.298, 16.801], [8.12, 2.502, 18.807], [7.402, 5.106, 19.244], [0.401, 7.479, 19.026], [0.873, 9.56, 15.32]]}, "run_times": ["melt and quench of 2 cells with the learned potential PET-MAD, 64 runs (162 atoms): 2,031 to 5,428 s each on 4 vCPUs (AMD EPYC, Intel Xeon).", "r²SCAN relaxation, 127 runs (162 atoms): 138 to 1,164 s each on 16 vCPUs (AMD EPYC, Intel Xeon).", "HSE06 single point, 4 runs (162 atoms): 661 to 1,314 s each on 16 vCPUs (AMD EPYC, Intel Xeon)."]}